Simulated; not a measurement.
{"material": "RhBi on diamond(111)", "family": "contacts to diamond", "design": {"semiconductor": "diamond", "face": "(111)", "contact": "RhBi", "termination": null}, "name": "RhBi on diamond(111)", "semiconductor": "diamond", "semiconductor_face": "(111)", "contact": "RhBi", "contact_structure": "relaxed from COD 9008914", "contact_space_group": "P6_3/mmc", "spin": "none, so any magnetic order is left out", "terminating_element": null, "segregated_element": null, "method": "Periodic cells of alternating semiconductor and contact, each with two interfaces and its own orientation of the contact, which takes the strain. The learned potential PET-MAD chose each cell's endings and arrangement. Our DFT code then relaxed all but the semiconductor's middle in r²SCAN (PAW, 480 eV). A barrier joins r²SCAN's Fermi level to the bulk's HSE06 band edges through the electrostatic potential in that middle, with spin–orbit coupling in the valence edge. It and the interface energy are means of the cell's two interfaces. The interface energy is against the bulk semiconductor and the strained contact, whose strain energy is the learned potential's, at the chemical potentials given, which are in the middle of any range that is left free, and against the pure element for any added atoms. That with no reservoir has each cell at the potentials that favour it least, of those that the two crystals allow. A relaxation has settled once its forces are under 0.12 eV/Å and the next step promises under 0.03 eV, or once they are under 0.35 eV/Å and two steps have gained under 0.03 eV.", "check_against_measurements": {"summary": "This method failed its comparison with measurements on such contacts. Against published hole barriers of 38 contacts on bare or terminated diamond, it was 0.62 eV off (root mean square), and 0.31 eV too high on average. The difference between two contacts or terminations was 0.66 eV off, which ties with the 0.67 eV of predicting none. Compounds and interface energies are unchecked. That comparison came before terminated faces were made to keep their order, and a rerun of most of those cases was no better. The calculated gap is 5.30 eV, against a measured 5.47 (as quoted by Baumann and Nemanich, Journal of Applied Physics 83, 2072, 1998). So these values are this method's, and aren't known to be a real contact's.", "properties": {}}, "notes": ["every interface is clean and at 0 K; the search lets the outer 3 to 4 Å of each crystal mix, which for a reactive metal can take up most or all of the contact, as that may be only 11 Å thick", "the search is short and can miss the lowest arrangement, and the barriers have no image lowering or band bending", "the k-mesh is shifted to leave out the zone's centre, so states at a band's very edge aren't sampled; a negative barrier means that the Fermi level lies in the band, and its size is rough", "VASP supplied the band edges' small steps from the k-mesh to the true extrema, and the spin–orbit shift"], "electron_barrier_eV": 4.1, "hole_barrier_eV": 1.2, "hse06_band_gap_eV": 5.3, "interface_energy_J_per_m2": 3.66, "interface_energy_with_no_reservoir_J_per_m2": 3.73, "values_are": "means over the cells", "cells_without_a_result": 0, "barrier_standard_error_eV": 0.1, "barrier_standard_error_is": "from the 0.14 eV by which such a contact's cells usually scatter", "chemical_potentials_against_the_elements_eV": {"C": 0.0, "Rh": -0.19, "Bi": -0.19}, "cells": [{"contact_face": "(10-11)", "contact_strains_percent": [5.6, -6.4], "area_angstrom2": 27.4, "formula": "C90Bi10Rh9", "electron_barrier_eV": 4.1, "hole_barrier_eV": 1.19, "interface_energy_J_per_m2": 3.56, "k_mesh": [6, 4, 1], "largest_force_eV_per_angstrom": 0.273, "relaxation_settled": true, "thickest_mixed_layer_angstrom": 0.0, "contact_atoms": 19, "contact_atoms_over_3.6_angstrom_from_the_semiconductors": 13, "structure_from_the_learned_potential": {"lattice_angstrom": [[0.0, 4.361, 0.0], [-6.294, -2.18, 0.0], [-2.84, -0.66, 34.033]], "species": ["Bi", "Rh", "Rh", "Bi", "Bi", "Rh", "C", "C", "C", "C", "C", "C", "C", "C", "C", "C", "C", "C", "C", "C", "C", "C", "C", "C", "C", "C", "C", "C", "C", "C", "C", "C", "C", "C", "C", "C", "C", "C", "C", "C", "C", "C", "C", "C", "C", "C", "C", "C", "C", "C", "C", "C", "C", "C", "C", "C", "C", "C", "C", "C", "C", "C", "C", "C", "C", "C", "C", "C", "C", "C", "C", "C", "C", "C", "C", "C", "C", "C", "C", "C", "C", "C", "C", "C", "C", "C", "C", "C", "C", "C", "C", "C", "C", "C", "C", "C", "Rh", "Bi", "Bi", "Rh", "Rh", "Bi", "Bi", "Rh", "Bi", "Rh", "Bi", "Rh", "Bi"], "cartesian_positions_angstrom": [[-2.658, 1.078, -13.738], [-4.39, -1.108, -13.951], [-0.347, 1.065, -12.312], [-4.265, -1.026, -10.953], [-0.734, 3.257, -10.78], [-2.546, 1.317, -10.164], [-5.016, -1.426, -8.522], [-0.003, 2.933, -8.5], [-3.713, 0.746, -8.438], [-1.309, 0.738, -8.435], [-2.513, 2.847, -8.405], [-0.002, 1.465, -8.082], [-5.016, 1.474, -8.08], [-3.765, -0.728, -8.024], [-1.262, 3.631, -8.002], [-2.508, 1.448, -7.852], [-6.293, -0.728, -6.441], [-5.029, 1.459, -6.444], [-3.773, -0.726, -6.421], [-1.261, 3.629, -6.414], [-2.515, 1.452, -6.352], [-5.036, 0.003, -5.934], [-6.293, -2.181, -5.929], [-1.25, 2.176, -5.899], [-3.779, 2.186, -5.901], [-2.516, -0.004, -5.893], [-6.289, -2.175, -4.372], [-5.037, 0.006, -4.37], [-1.248, 2.186, -4.359], [-3.782, 2.184, -4.359], [-2.518, -0.002, -4.357], [-5.036, -1.449, -3.852], [-2.515, 2.91, -3.847], [-3.779, 0.728, -3.85], [0.003, 2.914, -3.851], [-1.252, 0.73, -3.854], [-5.036, -1.454, -2.313], [-2.518, 2.907, -2.313], [-3.777, 0.727, -2.313], [0.0, 2.907, -2.313], [-1.259, 0.727, -2.313], [-3.777, -0.727, -1.799], [-1.259, 3.634, -1.799], [-2.518, 1.454, -1.799], [-5.036, 1.454, -1.799], [0.0, 1.454, -1.799], [-3.777, -0.727, -0.257], [-1.259, 3.634, -0.257], [-2.518, 1.454, -0.257], [-5.036, 1.454, -0.257], [0.0, 1.454, -0.257], [-2.518, 0.0, 0.257], [0.0, 4.361, 0.257], [-1.259, 2.18, 0.257], [-3.777, 2.18, 0.257], [-5.036, 0.0, 0.257], [-2.518, 0.0, 1.799], [0.0, 4.361, 1.799], [-1.259, 2.18, 1.799], [-3.777, 2.18, 1.799], [-5.036, 0.0, 1.799], [-1.259, 0.727, 2.313], [-5.036, -1.454, 2.313], [0.0, 2.907, 2.313], [-2.518, 2.907, 2.313], [-3.777, 0.727, 2.313], [-1.274, 0.725, 3.853], [-5.036, -1.46, 3.851], [-0.009, 2.898, 3.844], [-2.523, 2.902, 3.854], [-3.784, 0.719, 3.854], [-6.3, -0.728, 4.352], [-5.039, 1.445, 4.358], [-1.268, 3.629, 4.36], [-3.781, -0.736, 4.37], [-2.531, 1.448, 4.372], [-6.304, -0.731, 5.889], [-5.041, 1.442, 5.898], [-1.268, 3.624, 5.898], [-2.529, 1.438, 5.931], [-3.783, -0.737, 5.932], [-0.008, -0.004, 6.347], [-1.267, 2.173, 6.41], [-5.046, -0.008, 6.412], [-2.521, -0.016, 6.441], [-3.789, 2.166, 6.439], [-6.307, -2.18, 7.845], [-1.257, 2.179, 8.0], [-5.051, 0.003, 8.017], [-3.803, 2.156, 8.073], [-2.518, -0.02, 8.081], [-6.304, 0.784, 8.402], [-1.209, 0.71, 8.434], [-5.107, -1.474, 8.43], [-2.519, 2.872, 8.498], [-3.797, 0.695, 8.517], [-6.265, -2.048, 10.158], [-1.804, 2.574, 10.782], [-4.556, 0.292, 10.956], [-2.171, 0.408, 12.32], [-4.428, 0.4, 13.951], [-6.158, -1.787, 13.746], [-2.769, 2.59, 14.166], [-0.408, 2.584, 15.492], [-4.369, 0.406, 16.819], [-2.681, 2.586, 17.016], [-0.992, 0.404, 17.219], [-4.952, 2.592, 18.547], [-2.593, 2.584, 19.869]]}, "structure_relaxed_in_r2scan": {"lattice_angstrom": [[0.0, 4.361, 0.0], [-6.294, -2.18, 0.0], [-2.753, -0.577, 33.824]], "species": ["Bi", "Rh", "Rh", "Bi", "Bi", "Rh", "C", "C", "C", "C", "C", "C", "C", "C", "C", "C", "C", "C", "C", "C", "C", "C", "C", "C", "C", "C", "C", "C", "C", "C", "C", "C", "C", "C", "C", "C", "C", "C", "C", "C", "C", "C", "C", "C", "C", "C", "C", "C", "C", "C", "C", "C", "C", "C", "C", "C", "C", "C", "C", "C", "C", "C", "C", "C", "C", "C", "C", "C", "C", "C", "C", "C", "C", "C", "C", "C", "C", "C", "C", "C", "C", "C", "C", "C", "C", "C", "C", "C", "C", "C", "C", "C", "C", "C", "C", "C", "Rh", "Bi", "Bi", "Rh", "Rh", "Bi", "Bi", "Rh", "Bi", "Rh", "Bi", "Rh", "Bi"], "cartesian_positions_angstrom": [[-2.736, 1.058, -13.646], [-4.451, -1.117, -13.918], [-0.383, 1.046, -12.285], [-4.296, -1.092, -10.884], [-0.815, 3.235, -10.738], [-2.585, 1.222, -10.218], [-5.034, -1.434, -8.521], [-0.023, 2.927, -8.502], [-3.726, 0.731, -8.451], [-1.331, 0.722, -8.445], [-2.523, 2.838, -8.406], [-0.023, 1.457, -8.087], [-5.032, 1.461, -8.082], [-3.777, -0.74, -8.023], [-1.278, 3.623, -7.994], [-2.526, 1.438, -7.853], [-6.304, -0.736, -6.45], [-5.035, 1.452, -6.453], [-3.777, -0.732, -6.426], [-1.268, 3.625, -6.416], [-2.523, 1.446, -6.357], [-5.044, -0.005, -5.944], [-6.297, -2.189, -5.937], [-1.258, 2.172, -5.901], [-3.787, 2.178, -5.904], [-2.522, -0.01, -5.895], [-6.293, -2.182, -4.376], [-5.037, -0.001, -4.378], [-1.251, 2.18, -4.361], [-3.788, 2.18, -4.364], [-2.521, -0.008, -4.361], [-5.04, -1.454, -3.858], [-2.521, 2.903, -3.853], [-3.781, 0.725, -3.854], [0.004, 2.906, -3.857], [-1.257, 0.724, -3.856], [-5.036, -1.454, -2.313], [-2.518, 2.907, -2.313], [-3.777, 0.727, -2.313], [0.0, 2.907, -2.313], [-1.259, 0.727, -2.313], [-3.777, -0.727, -1.799], [-1.259, 3.634, -1.799], [-2.518, 1.454, -1.799], [-5.036, 1.454, -1.799], [0.0, 1.454, -1.799], [-3.777, -0.727, -0.257], [-1.259, 3.634, -0.257], [-2.518, 1.454, -0.257], [-5.036, 1.454, -0.257], [0.0, 1.454, -0.257], [-2.518, 0.0, 0.257], [0.0, 4.361, 0.257], [-1.259, 2.18, 0.257], [-3.777, 2.18, 0.257], [-5.036, 0.0, 0.257], [-2.518, 0.0, 1.799], [0.0, 4.361, 1.799], [-1.259, 2.18, 1.799], [-3.777, 2.18, 1.799], [-5.036, 0.0, 1.799], [-1.259, 0.727, 2.313], [-5.036, -1.454, 2.313], [0.0, 2.907, 2.313], [-2.518, 2.907, 2.313], [-3.777, 0.727, 2.313], [-1.261, 0.728, 3.857], [-5.032, -1.459, 3.855], [-0.002, 2.908, 3.851], [-2.523, 2.906, 3.859], [-3.774, 0.724, 3.858], [-6.29, -0.722, 4.36], [-5.028, 1.447, 4.364], [-1.269, 3.633, 4.364], [-3.778, -0.728, 4.38], [-2.521, 1.452, 4.378], [-6.289, -0.72, 5.894], [-5.028, 1.453, 5.904], [-1.263, 3.64, 5.904], [-2.514, 1.454, 5.941], [-3.77, -0.732, 5.945], [0.004, 0.005, 6.356], [-1.249, 2.186, 6.417], [-5.034, 0.001, 6.424], [-2.514, 0.002, 6.456], [-3.777, 2.173, 6.453], [-6.292, -2.169, 7.853], [-1.241, 2.185, 7.995], [-5.04, 0.012, 8.019], [-3.786, 2.166, 8.08], [-2.497, -0.01, 8.092], [-6.293, 0.793, 8.409], [-1.191, 0.727, 8.448], [-5.092, -1.461, 8.446], [-2.499, 2.879, 8.501], [-3.782, 0.701, 8.523], [-6.23, -1.956, 10.217], [-1.708, 2.575, 10.742], [-4.519, 0.36, 10.886], [-2.143, 0.402, 12.29], [-4.371, 0.379, 13.924], [-6.086, -1.797, 13.654], [-2.737, 2.572, 14.099], [-0.37, 2.575, 15.372], [-4.337, 0.439, 16.736], [-2.642, 2.608, 16.915], [-0.944, 0.418, 17.095], [-4.911, 2.644, 18.462], [-2.544, 2.654, 19.73]]}}, {"contact_face": "(0001)", "contact_strains_percent": [5.6, 5.6], "area_angstrom2": 32.9, "formula": "C108Bi12Rh14", "electron_barrier_eV": 4.09, "hole_barrier_eV": 1.2, "interface_energy_J_per_m2": 3.76, "k_mesh": [6, 4, 1], "largest_force_eV_per_angstrom": 0.291, "relaxation_settled": true, "thickest_mixed_layer_angstrom": 0.0, "contact_atoms": 26, "contact_atoms_over_3.6_angstrom_from_the_semiconductors": 18, "structure_from_the_learned_potential": {"lattice_angstrom": [[0.0, 4.361, 0.0], [-7.553, 0.0, 0.0], [1.243, 0.723, 36.655]], "species": ["Rh", "Rh", "Bi", "Bi", "Rh", "Rh", "C", "C", "C", "C", "C", "C", "C", "C", "C", "C", "C", "C", "C", "C", "C", "C", "C", "C", "C", "C", "C", "C", "C", "C", "C", "C", "C", "C", "C", "C", "C", "C", "C", "C", "C", "C", "C", "C", "C", "C", "C", "C", "C", "C", "C", "C", "C", "C", "C", "C", "C", "C", "C", "C", "C", "C", "C", "C", "C", "C", "C", "C", "C", "C", "C", "C", "C", "C", "C", "C", "C", "C", "C", "C", "C", "C", "C", "C", "C", "C", "C", "C", "C", "C", "C", "C", "C", "C", "C", "C", "C", "C", "C", "C", "C", "C", "C", "C", "C", "C", "C", "C", "C", "C", "C", "C", "C", "C", "Rh", "Rh", "Bi", "Bi", "Rh", "Rh", "Bi", "Bi", "Rh", "Rh", "Bi", "Bi", "Rh", "Rh", "Bi", "Bi", "Rh", "Rh", "Bi", "Bi"], "cartesian_positions_angstrom": [[-0.003, 1.457, -12.852], [-3.779, 3.637, -12.852], [-6.297, 3.637, -11.484], [-2.52, 1.456, -11.484], [-7.551, 1.453, -10.142], [-3.774, 3.634, -10.144], [-3.777, 0.67, -8.475], [-6.343, 0.753, -8.47], [-4.984, 2.934, -8.471], [-1.208, 0.75, -8.471], [-7.552, 2.847, -8.468], [-2.568, 2.94, -8.469], [-1.258, 3.63, -8.088], [-2.517, 1.454, -8.091], [-5.035, 1.451, -8.093], [-6.292, 3.631, -8.082], [-3.778, 3.637, -7.889], [-7.553, 1.45, -7.888], [-1.263, 3.632, -6.434], [-2.517, 1.456, -6.441], [-6.291, 3.634, -6.432], [-5.04, 1.457, -6.438], [-3.775, 3.638, -6.373], [-0.002, 1.446, -6.37], [-5.038, 4.368, -5.918], [-0.001, 4.348, -5.915], [-6.295, 2.182, -5.916], [-1.263, 2.182, -5.915], [-2.513, 0.007, -5.915], [-3.779, 2.177, -5.927], [-5.043, 0.006, -4.368], [-7.55, 4.352, -4.364], [-6.282, 2.188, -4.367], [-1.266, 2.186, -4.365], [-2.509, 0.004, -4.365], [-3.778, 2.171, -4.378], [-3.777, 0.725, -3.856], [-5.03, 2.912, -3.856], [-1.254, 0.728, -3.855], [-2.524, 2.907, -3.854], [-6.294, 0.732, -3.858], [-7.551, 2.905, -3.856], [-3.777, 0.727, -2.313], [-5.036, 2.907, -2.313], [-1.259, 0.727, -2.313], [-2.518, 2.907, -2.313], [-6.294, 0.727, -2.313], [-7.553, 2.907, -2.313], [-2.518, 1.454, -1.799], [-3.777, 3.634, -1.799], [0.0, 1.454, -1.799], [-1.259, 3.634, -1.799], [-5.036, 1.454, -1.799], [-6.294, 3.634, -1.799], [-2.518, 1.454, -0.257], [-3.777, 3.634, -0.257], [0.0, 1.454, -0.257], [-1.259, 3.634, -0.257], [-5.036, 1.454, -0.257], [-6.294, 3.634, -0.257], [-1.259, 2.18, 0.257], [-2.518, 4.361, 0.257], [-6.294, 2.18, 0.257], [0.0, 4.361, 0.257], [-3.777, 2.18, 0.257], [-5.036, 4.361, 0.257], [-1.259, 2.18, 1.799], [-2.518, 4.361, 1.799], [-6.294, 2.18, 1.799], [0.0, 4.361, 1.799], [-3.777, 2.18, 1.799], [-5.036, 4.361, 1.799], [0.0, 2.907, 2.313], [-1.259, 0.727, 2.313], [-5.036, 2.907, 2.313], [-6.294, 0.727, 2.313], [-2.518, 2.907, 2.313], [-3.777, 0.727, 2.313], [0.004, 2.906, 3.857], [-1.259, 0.724, 3.854], [-5.036, 2.901, 3.856], [-6.292, 0.726, 3.854], [-2.518, 2.904, 3.856], [-3.77, 0.723, 3.855], [-0.005, 1.448, 4.365], [-5.024, 1.445, 4.366], [-2.515, 1.459, 4.368], [-3.782, 3.627, 4.364], [-6.292, 3.64, 4.365], [-1.252, 3.628, 4.36], [-0.009, 1.462, 5.916], [-5.034, 1.444, 5.917], [-2.515, 1.463, 5.917], [-6.297, 3.637, 5.915], [-3.783, 3.63, 5.915], [-1.254, 3.638, 5.91], [-6.294, 2.18, 6.368], [-2.52, 0.002, 6.364], [0.0, 0.009, 6.427], [-3.78, 2.178, 6.433], [-5.037, 4.356, 6.433], [-1.26, 2.191, 6.434], [-6.296, 2.177, 7.883], [-2.521, -0.006, 7.881], [-7.557, 0.004, 8.078], [-3.78, 2.18, 8.084], [-1.256, 2.18, 8.086], [-5.036, -0.002, 8.083], [-2.516, 2.96, 8.467], [-6.293, 0.781, 8.466], [-1.317, 0.699, 8.463], [-5.091, 2.88, 8.465], [-3.728, 0.693, 8.462], [-7.503, 2.88, 8.463], [-2.519, 0.003, 10.142], [-6.296, 2.184, 10.142], [-3.777, 2.187, 11.474], [-7.553, 0.007, 11.475], [-2.516, 0.004, 12.849], [-6.292, 2.184, 12.85], [-1.264, 2.184, 14.206], [-5.041, 0.004, 14.206], [-2.533, 0.004, 15.583], [-6.31, 2.185, 15.583], [-3.786, 2.182, 16.954], [-7.562, 0.001, 16.954], [-2.521, 0.002, 18.327], [-6.297, 2.182, 18.327], [-1.273, 2.18, 19.7], [-5.049, -0.001, 19.7], [-2.542, -0.003, 21.074], [-6.319, 2.177, 21.074], [-3.797, 2.176, 22.446], [-7.574, -0.004, 22.446]]}, "structure_relaxed_in_r2scan": {"lattice_angstrom": [[0.0, 4.361, 0.0], [-7.553, 0.0, 0.0], [1.22, 0.725, 36.532]], "species": ["Rh", "Rh", "Bi", "Bi", "Rh", "Rh", "C", "C", "C", "C", "C", "C", "C", "C", "C", "C", "C", "C", "C", "C", "C", "C", "C", "C", "C", "C", "C", "C", "C", "C", "C", "C", "C", "C", "C", "C", "C", "C", "C", "C", "C", "C", "C", "C", "C", "C", "C", "C", "C", "C", "C", "C", "C", "C", "C", "C", "C", "C", "C", "C", "C", "C", "C", "C", "C", "C", "C", "C", "C", "C", "C", "C", "C", "C", "C", "C", "C", "C", "C", "C", "C", "C", "C", "C", "C", "C", "C", "C", "C", "C", "C", "C", "C", "C", "C", "C", "C", "C", "C", "C", "C", "C", "C", "C", "C", "C", "C", "C", "C", "C", "C", "C", "C", "C", "Rh", "Rh", "Bi", "Bi", "Rh", "Rh", "Bi", "Bi", "Rh", "Rh", "Bi", "Bi", "Rh", "Rh", "Bi", "Bi", "Rh", "Rh", "Bi", "Bi"], "cartesian_positions_angstrom": [[0.017, 1.458, -12.789], [-3.758, 3.639, -12.788], [-6.283, 3.636, -11.477], [-2.507, 1.456, -11.476], [-7.549, 1.452, -10.149], [-3.773, 3.633, -10.144], [-3.774, 0.661, -8.47], [-6.352, 0.758, -8.476], [-4.978, 2.943, -8.472], [-1.198, 0.759, -8.481], [-7.55, 2.843, -8.482], [-2.57, 2.943, -8.473], [-1.252, 3.636, -8.109], [-2.511, 1.454, -8.097], [-5.036, 1.455, -8.106], [-6.295, 3.634, -8.089], [-3.773, 3.633, -7.863], [-7.552, 1.457, -7.868], [-1.261, 3.633, -6.447], [-2.519, 1.46, -6.448], [-6.292, 3.637, -6.441], [-5.036, 1.455, -6.443], [-3.777, 3.636, -6.37], [0.008, 1.455, -6.374], [-5.038, 4.366, -5.919], [-0.001, 4.356, -5.923], [-6.286, 2.189, -5.917], [-1.258, 2.181, -5.924], [-2.514, 0.008, -5.926], [-3.777, 2.177, -5.92], [-5.042, 0.008, -4.37], [-7.551, 4.35, -4.371], [-6.286, 2.182, -4.367], [-1.266, 2.185, -4.372], [-2.511, 0.012, -4.374], [-3.779, 2.18, -4.37], [-3.777, 0.732, -3.857], [-5.037, 2.913, -3.856], [-1.254, 0.727, -3.857], [-2.517, 2.914, -3.859], [-6.295, 0.727, -3.856], [-7.552, 2.904, -3.857], [-3.777, 0.727, -2.313], [-5.036, 2.907, -2.313], [-1.259, 0.727, -2.313], [-2.518, 2.907, -2.313], [-6.294, 0.727, -2.313], [-7.553, 2.907, -2.313], [-2.518, 1.454, -1.799], [-3.777, 3.634, -1.799], [0.0, 1.454, -1.799], [-1.259, 3.634, -1.799], [-5.036, 1.454, -1.799], [-6.294, 3.634, -1.799], [-2.518, 1.454, -0.257], [-3.777, 3.634, -0.257], [0.0, 1.454, -0.257], [-1.259, 3.634, -0.257], [-5.036, 1.454, -0.257], [-6.294, 3.634, -0.257], [-1.259, 2.18, 0.257], [-2.518, 4.361, 0.257], [-6.294, 2.18, 0.257], [0.0, 4.361, 0.257], [-3.777, 2.18, 0.257], [-5.036, 4.361, 0.257], [-1.259, 2.18, 1.799], [-2.518, 4.361, 1.799], [-6.294, 2.18, 1.799], [0.0, 4.361, 1.799], [-3.777, 2.18, 1.799], [-5.036, 4.361, 1.799], [0.0, 2.907, 2.313], [-1.259, 0.727, 2.313], [-5.036, 2.907, 2.313], [-6.294, 0.727, 2.313], [-2.518, 2.907, 2.313], [-3.777, 0.727, 2.313], [-0.0, 2.904, 3.861], [-1.26, 0.728, 3.857], [-5.036, 2.901, 3.859], [-6.294, 0.724, 3.856], [-2.517, 2.904, 3.86], [-3.775, 0.726, 3.86], [-0.005, 1.445, 4.367], [-5.03, 1.443, 4.37], [-2.516, 1.459, 4.373], [-3.784, 3.629, 4.373], [-6.293, 3.64, 4.372], [-1.252, 3.632, 4.372], [-0.006, 1.449, 5.917], [-5.03, 1.449, 5.922], [-2.517, 1.458, 5.924], [-6.298, 3.638, 5.924], [-3.781, 3.63, 5.927], [-1.254, 3.632, 5.925], [-6.296, 2.178, 6.372], [-2.517, -0.0, 6.378], [-0.001, 0.002, 6.446], [-3.776, 2.177, 6.446], [-5.037, 4.36, 6.446], [-1.256, 2.18, 6.446], [-6.29, 2.18, 7.866], [-2.516, -0.002, 7.87], [-7.552, 0.005, 8.094], [-3.775, 2.182, 8.095], [-1.259, 2.183, 8.11], [-5.037, -0.0, 8.11], [-2.518, 2.974, 8.485], [-6.293, 0.795, 8.482], [-1.316, 0.695, 8.479], [-5.091, 2.874, 8.48], [-3.718, 0.694, 8.476], [-7.492, 2.876, 8.473], [-2.518, 0.008, 10.156], [-6.294, 2.188, 10.155], [-3.784, 2.188, 11.489], [-7.56, 0.008, 11.489], [-2.531, 0.006, 12.808], [-6.308, 2.187, 12.808], [-1.268, 2.184, 14.174], [-5.045, 0.004, 14.174], [-2.542, -0.001, 15.533], [-6.318, 2.179, 15.533], [-3.798, 2.183, 16.905], [-7.575, 0.003, 16.905], [-2.521, 0.006, 18.28], [-6.298, 2.187, 18.28], [-1.266, 2.188, 19.656], [-5.043, 0.008, 19.656], [-2.542, 0.011, 21.026], [-6.318, 2.192, 21.025], [-3.807, 2.186, 22.382], [-7.583, 0.006, 22.381]]}}], "notes_on_the_results": {"notes": ["the search could add or remove atoms at the chemical potentials given, as if from a reservoir, and the interface energy includes what that gained; had the two crystals been their only source, with pure elements left over, the same cells would give 3.73 J/m², or less if those elements reacted in turn"]}, "run_times": ["structure search with the learned potential PET-MAD, 3 runs (109 to 175 atoms): 657 to 1,363 s each on 16 vCPUs (AMD EPYC, Intel Xeon).", "r²SCAN relaxation in our DFT code, 2 runs (109 to 134 atoms): 105 to 418 s each on 16 vCPUs (AMD EPYC).", "r²SCAN single point in our DFT code (109 atoms): 125 s on 16 vCPUs (AMD EPYC).", "r²SCAN single point in our DFT code (134 atoms): 75 s on 16 vCPUs (AMD EPYC)."]}